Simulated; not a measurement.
{"formula": "GaAl", "space_group": "I4_1/amd", "property": "relaxed structure and formation energy", "method": {"name": "r²SCAN", "program": "dft", "known_error": "On alloys and other crystals with few anions or none in our tests, it missed measured formation enthalpies by 0.05 eV per atom and volumes by 1.5% on average. Its competing phases and elements may have used any of our builds. Put on one zero, their energies agreed within 0.13 meV per atom in nine of ten, but about one magnetic run in fifty ended in another state."}, "notes": ["The hull is built from a list of measured and predicted phases of these elements, in the same method. Most of those were relaxed by a learned potential and then loosely by DFT, which in a few left the potential's cell as it was.", "The states at the Fermi level are averaged over about 0.1 eV.", "The formation energy is relative to α-Ga and fcc Al."], "values": {"formation_energy_eV_per_atom": 0.095, "energy_above_hull_meV_per_atom": 95, "cohesive_energy_eV_per_atom": 3.12, "band_gap_eV": 0.0, "states_at_fermi_level_per_eV_per_atom": 0.37, "unenhanced_sommerfeld_coefficient_mJ_per_K2_per_mol_of_atoms": 0.86, "density_g_per_cm3": 4.85, "volume_Å3_per_atom": 16.54, "magnetic_order": "none", "dimensions_of_bonding": 3, "is_polar": false, "nearest_neighbours_Å": {"Ga–Al": 2.8}, "neighbours": {"Ga": "8 Al (4 at 2.80 and 4 at 2.89 Å) and 4 Ga at 2.89 Å [cuboctahedron]", "Al": "8 Ga (4 at 2.80 and 4 at 2.89 Å) and 4 Al at 2.89 Å [cuboctahedron]"}, "lowest_mixture_of_other_formulas": [{"formula": "Al", "share_of_atoms": 0.5}, {"formula": "Ga", "share_of_atoms": 0.5}], "energy_above_that_mixture_meV_per_atom": 95}, "structure": {"origin_choice": 2, "cell": {"a": 3.96, "c": 8.439}, "sites": [["Ga", "4a", 0, 0.75, 0.125], ["Al", "4b", 0, 0.25, 0.375]], "relaxed_in": "r²SCAN", "before_relaxation": {"source": "a calculated one from the Alexandria database", "space_group": "Fddd", "origin_choice": 2, "cell": {"a": 5.617, "b": 5.742, "c": 8.628}, "sites": [["Ga", "8a", 0.125, 0.125, 0.125], ["Al", "8b", 0.125, 0.125, 0.625]]}}, "notes_on_the_results": {"notes": ["DFT reaches this structure both by itself and after a learned potential has taken the relaxation's first steps. No distortion of lower symmetry was looked for, except any that an order of spins or orbitals brings, so the crystal may be unstable against one.", "The crystal's relaxation began in space group Fddd with 4 atoms in the primitive cell, and ended within 0.03 Å of the higher symmetry of space group I4_1/amd.", "Another structure of this formula, one from Alexandria in space group P-1, lies 1 meV per atom below the crystal, which counts as a tie, and has nearly the same volume.", "No moments survive from a start with parallel spins."]}, "run_times": {"relaxation_and_ground_state": ["The learned potential PET-MAD, first guess at the structure, which DFT may not use (4 atoms): 12 s on 4 vCPUs (Intel Xeon).", "r²SCAN single point, 4 runs (4 atoms): from 5 s (512 k-points, light settings) to 15 s (128 k-points, spin-polarised) on 4 vCPUs (Intel Xeon), summing to 41 s.", "r²SCAN relaxation, 3 runs (4 atoms): from 16 s (200 k-points, 4 steps) to 31 s (600 k-points, 9 steps) on 4 vCPUs (Intel Xeon), summing to 67 s.", "r²SCAN relaxation (4 atoms, 3,200 k-points, 6 steps): 6 s on 16 vCPUs (AMD EPYC).", "r²SCAN single point with band energies (4 atoms, 800 k-points, bands at 278 k-points): 14 s on 4 vCPUs (Intel Xeon).", "Together these used 11 vCPU-minutes."]}}